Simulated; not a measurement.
{"formula": "Ba3TiMo2O9", "space_group": "C2", "property": "piezoelectric response", "method": {"name": "r²SCAN+U (U = 1.4 eV on Ti and 2.7 eV on Mo), from the Berry phases and stresses of strained cells, the Born charges and the vibrations at Γ, at 0 K, with those charges from Berry phases, and with the electronic permittivity in PBEsol+U (U = 4.38 eV on Mo), in its magnetic order", "program": "dft", "known_error": "In our tests of r²SCAN on three crystals like wurtzite, d₃₃ was 2 to 20% from the measured one, and a soft crystal's coefficients, or those whose electrons' and atoms' parts largely cancel, can be much further off; none of those tests was on a magnet."}, "notes": ["The coefficients are the independent ones of one domain, in Voigt's notation, with x along a and y in the plane of a and b. e is for a held strain, and d for a free crystal. Both change sign in the inverted crystal.", "The remaining notes are on the crystal's structure and ground state.", "The gap in r²SCAN+U may be too narrow, but a U on Mo or W can also open a gap in a crystal that is really a metal.", "r²SCAN+U can choose the wrong magnetic order, or give one to a crystal that really has none.", "With a U, an order of the d orbitals can distort a crystal far more than it really does."], "caution": "Some of these results are doubtful; see the notes after them.", "structure": {"cell": {"a": 9.876, "b": 5.768, "c": 7.028, "beta": 90.88}, "sites": [["Ba", "2a", 0, 0, 0], ["Ba", "4c", 0.1673, 0.4999, 0.6651], ["Ti", "2b", 0, 0.9935, 0.5], ["Mo", "4c", 0.1663, 0.5, 0.1687], ["O", "2a", 0, 0.4981, 0], ["O", "4c", 0.0802, 0.7621, 0.34], ["O", "4c", 0.0821, 0.2521, 0.3349], ["O", "4c", 0.1664, 0.0037, 0.6644], ["O", "4c", 0.248, 0.7443, 0.0032]], "relaxed_in": "r²SCAN+U (U = 1.4 eV on Ti and 2.7 eV on Mo)", "starting_structure": "a guess, made by putting other elements into another crystal's structure, and relaxing or resizing it with learned potentials"}, "values": {"largest_longitudinal_e_C_per_m2": 1.3, "largest_longitudinal_d_pC_per_N": 4.9, "largest_shear_d_pC_per_N": 8.7, "size_of_hydrostatic_d_pC_per_N": 4.4, "largest_longitudinal_g_mV_m_per_N": 16.5, "largest_thickness_coupling_k2_percent": 1.9, "largest_shear_thickness_coupling_k2_percent": 2.5, "largest_clamped_film_e31f_C_per_m2": 0.51, "largest_harvesting_figure_GPa": 0.88, "e_C_per_m2": {"e14": 0.35, "e16": -0.41, "e21": -0.53, "e22": -1.07, "e23": -0.58, "e25": 0.3, "e34": -0.55, "e36": 0.42}, "d_pC_per_N": {"d14": 3.5, "d16": -4.1, "d21": -0.6, "d22": -3.2, "d23": -0.7, "d25": 2.8, "d34": -5.4, "d36": 4.2}, "elastic_constants_GPa": {"C11": 309, "C12": 101, "C13": 107, "C22": 294, "C23": 105, "C33": 301, "C44": 100, "C55": 106, "C66": 97.4, "C15": 12.1, "C25": -3.5, "C35": 4.4, "C46": -1.1}}, "ground_state": {"method": "r²SCAN+U", "program": "dft", "energy_above_hull_meV_per_atom": 0, "magnetic_order": "antiferromagnetic"}, "notes_on_the_results": {"notes": ["Perturbation theory here doesn't take r²SCAN with spin, so the electronic permittivity, on which k² and g rest in part, is PBEsol+U's. HSE06 gave no electronic permittivity. The response to a field didn't converge with the k-points of our usual mesh, and no finer one was run. So PBEsol stood in for HSE06, with a U of 4.38 eV on Mo. In our tests PBEsol+U's value was 8 to 34% above HSE06's in seven magnets, and 81% in one with a narrow gap, so it doesn't compare well with another crystal's in HSE06.", "The longitudinal e is largest in size along (x, y, z) = (−0.43, 0.75, 0.50), at −1.30 C/m². Of that, +0.03 comes from the electrons with the atoms held, and −1.33 from the atoms' shifts.", "A plate's most nearly longitudinal thickness vibration has a coupling k² of up to 1.9%, with the plate's normal along (x, y, z) = (−0.41, 0.77, 0.49). Along it, the static permittivity with the cell held is 32.6, and the stiffness against stretching is 301 GPa. A shear thickness vibration's k² is up to 2.5%, with the normal along (x, y, z) = (−0.63, 0.00, 0.78). Its motion is along (x, y, z) = (0.00, 1.00, 0.00), with an e of 0.87 C/m² in size and a stiffness at zero field of 100 GPa. The static permittivity along that normal is 33.8.", "In a film that its substrate holds in the plane, the transverse coefficient e₃₁,f, which is the charge on its faces for a stretch in the plane, is up to 0.51 C/m² in size, with the film's normal along (x, y, z) = (−0.49, −0.49, 0.72). With that normal, e₃₁,f is −0.51 C/m² for a stretch along (x, y, z) = (−0.45, 0.85, 0.27), against −0.21 for one across that. Of the −0.51, +0.07 comes from the electrons with the atoms held, and −0.58 from the atoms' shifts, which follow the vibration at 276 cm⁻¹ (51% O and 44% Ti, by kinetic energy). The harvesting figure e₃₁,f²/ε is up to 0.88 GPa, with the normal along (x, y, z) = (−0.46, 0.49, 0.74), where the film's relative permittivity is 33.8.", "In size, the largest longitudinal d is 4.9 pC/N, along (x, y, z) = (−0.48, 0.69, 0.55). The largest voltage coefficient g of a plate with electrodes on its faces, which is d over the free crystal's permittivity, both along its normal, is 16.5 mV m/N, along (x, y, z) = (−0.45, 0.70, 0.55). The largest shear coefficient of any cut is 8.7 pC/N in size, with the field along (x, y, z) = (−0.65, 0.00, 0.76), and the shear in a plane that contains the field. The hydrostatic coefficient, which is the polarisation that an equal pressure on all sides gives, is 4.4 pC/N in size. For a field along the polar axis, in whichever sense gives the larger result, the least of the three principal strain coefficients is −0.8 pC/N. That is no further from zero than its error of 0.8 pC/N, so its sign isn't settled.", "For comparison, the crystal was relaxed again and calculated wholly in PBEsol, with a U of 4.38 eV on Mo. Its volume there is 2.0% smaller. Its gap on the k-mesh is then 1.02 eV. That gives a largest longitudinal e of 0.98 C/m² and d of 3.6 pC/N. That relaxation, and any run in PBEsol with phonons or Berry phases, count in this record's times, but not in its values.", "The remaining notes are on the crystal's structure and ground state.", "The crystal's relaxation began in space group P-3m1 with 15 atoms in the primitive cell, and didn't keep that symmetry."]}, "run_times": {"this_property": ["r²SCAN+U finite-difference Γ-point phonons with their ground state (30 atoms, 72 k-points, spin-polarised): 84 min on 16 vCPUs (Intel Xeon).", "r²SCAN+U single point with Berry-phase polarisation, 55 runs (30 atoms, spin-polarised): from 81 s (6×6×6 k-mesh) to 10 min (7×7×7 k-mesh) on 16 vCPUs, summing to 4.8 h.", "HSE06 single point (30 atoms, 24 k-points, spin-polarised): 20 min on 16 vCPUs (AMD EPYC).", "HSE06 DFPT permittivity and Born charges with their ground state (30 atoms, 24 k-points, spin-polarised): 2.0 h on 32 vCPUs (Intel Xeon).", "PBEsol+U single point, 2 runs (30 atoms, 24 k-points, spin-polarised): 37 to 41 s each on 4 vCPUs (Intel Xeon).", "PBEsol+U single point (30 atoms, 108 k-points, spin-polarised): 24 s on 16 vCPUs (AMD EPYC).", "PBEsol+U search for the lowest filling of the orbitals (30 atoms, 9 k-points, spin-polarised, light settings): 3.0 min on 4 vCPUs (Intel Xeon).", "PBEsol+U single point with band energies, 7 runs (30 atoms, 108 k-points, spin-polarised): from 29 s (bands at 15 k-points) to 2.1 min (bands at 52 k-points) on 16 vCPUs, summing to 8.3 min.", "PBEsol+U DFPT permittivity and Born charges with their ground state (30 atoms, 72 k-points, further k-points of its own for the field's response, spin-polarised): 3.0 min on 16 vCPUs (AMD EPYC).", "PBEsol+U relaxation, 2 runs (30 atoms, spin-polarised): 30 s (24 k-points, 10 steps) and 35 s (108 k-points, 2 steps) on 16 vCPUs (AMD EPYC).", "PBEsol+U DFPT Γ-point phonons, permittivity and Born charges with their ground state (30 atoms, 72 k-points, further k-points of its own for the field's response, spin-polarised): 15 min on 16 vCPUs (AMD EPYC).", "PBEsol+U single point with Berry-phase polarisation, 9 runs (30 atoms, 6×6×6 k-mesh, spin-polarised): 63 s to 4.8 min each on 16 vCPUs, summing to 19 min.", "Together these used 180 vCPU-hours."]}}